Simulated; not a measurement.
{"material": "WSeS on MoSe₂", "family": "stacked monolayers of transition-metal dichalcogenides", "design": {"first": "MoSe2", "second": "WSeS"}, "what": "The band offsets of one monolayer on another. The barrier for an electron is the second sheet's conduction edge less the first's, and for a hole the first's valence edge less the second's. Where a sheet's two faces are of different elements, the one named last faces the other sheet. A polar sheet's free structure may be given either way up. No sheet's stability was tested. Structures are Cartesian, in Å.", "method": "Each free sheet is relaxed in r²SCAN+rVV10 within its structure type, after a rough relaxation in PBEsol. Its band edges against the vacuum are HSE06's, with r²SCAN's shift by spin–orbit coupling. A slightly strained common cell, relaxed in r²SCAN+rVV10, adds the dipole that joining makes. It stands for a twisted or incommensurate stack, on which the spacing and binding depend. The sheets' mixing of states and screening of each other are left out, as are excitons, and an alloy is one ordered cell. All is in VASP, without spin polarisation.", "check_against_measurements": {"summary": "Five measured barriers for electrons, all between dichalcogenides of Mo, W or Pt, were missed by 0.07 eV on average, and the difference between two that share a sheet by 0.13 eV, against 0.29 for predicting no change. Three are differences of excitons' energies that neglect their binding, so are probably too small (Baranowski 2017, Catanzaro 2023, Zhao 2024), one is converted from a valence offset (Li 2021, with Goryca 2019's gaps), and the only one from tunnelling spectra was missed by 0.26 eV (Zhang 2025). No polar sheet, no sheet of Zr, Hf or Pd, and no gap or binding energy was checked.", "properties": {"barrier for electrons": {"bar": "missed, with only five measured junctions and four independent changes, where it asks for six of each (their error in a change was 0.13 eV, against 0.29 for predicting none)", "least_change_taken_as_resolved": "0.3 eV"}}, "failed": {"barrier for holes": "an error in a change of 1.12 eV, against a bar of 0.35 and 1.07 for predicting no change, mostly through three doubtful measurements among nine"}}, "caution": "Some of these results are doubtful; see the notes after them.", "first": {"name": "MoSe2", "formula": "MoSe2", "structure_type": "trigonal prisms, like MoS₂", "edges_against_the_facing_vacuum_eV": {"r2SCAN": {"valence": -5.551, "conduction": -3.987}, "HSE06": {"valence": -5.744, "conduction": -3.84}, "HSE06_with_spin_orbit_shift": {"valence": -5.643, "conduction": -3.849}}, "edges_in_this_cell's_zone": ["K", "K"], "gap_eV": 1.795, "least_direct_gap_eV": 1.795, "vacuum_rise_from_far_to_facing_side_eV": 0.0, "before_relaxing": {"symbols": ["Se", "Mo", "Se"], "cell": [[3.3536, 0.0, 0.0], [-1.6768, 2.904303, 0.0], [0.0, 0.0, 17.349461]], "positions": [[-0.0, 1.936202, 7.0], [0.0, 0.0, 8.674731], [-0.0, 1.936202, 10.349461]]}, "relaxed": {"symbols": ["Se", "Mo", "Se"], "cell": [[3.307754, 0.0, 0.0], [-1.653877, 2.864599, 0.0], [0.0, 0.0, 17.318361]], "positions": [[-0.0, 1.909733, 7.0], [-0.0, 0.0, 8.65918], [-0.0, 1.909733, 10.318361]]}}, "second": {"name": "WSeS", "formula": "WSeS", "structure_type": "trigonal prisms, like MoS₂", "edges_against_the_facing_vacuum_eV": {"r2SCAN": {"valence": -5.966, "conduction": -4.127}, "HSE06": {"valence": -6.168, "conduction": -3.981}, "HSE06_with_spin_orbit_shift": {"valence": -5.938, "conduction": -4.034}}, "edges_in_this_cell's_zone": ["K", "K"], "gap_eV": 1.904, "least_direct_gap_eV": 1.904, "vacuum_rise_from_far_to_facing_side_eV": 0.709, "before_relaxing": {"symbols": ["S", "W", "Se"], "cell": [[3.1702, 0.0, 0.0], [-1.5851, 2.745474, 0.0], [0.0, 0.0, 17.387262]], "positions": [[0.0, 1.830316, 7.0], [0.0, 0.0, 8.583144], [0.0, 1.830316, 10.387262]]}, "relaxed": {"symbols": ["S", "W", "Se"], "cell": [[3.237731, 0.0, 0.0], [-1.618866, 2.803957, 0.0], [0.0, 0.0, 17.230382]], "positions": [[-0.0, 1.869305, 7.0], [-0.0, 0.0, 8.529773], [-0.0, 1.869305, 10.230382]]}}, "alignment": "type II, with electrons in WSeS and holes in MoSe₂, 1.64 eV apart", "barriers_from_first_into_second_eV": {"electron": -0.155, "hole": 0.264}, "stack": {"principal_strains": [[-0.0105, -0.0105], [0.0109, 0.0109]], "spacing_A": 3.47, "rigid_binding_meV_per_A2": 17.45, "rise_of_second_sheet_by_the_dipole_eV": 0.031, "before_relaxing": {"symbols": ["Se", "Mo", "Se", "Se", "Mo", "Se", "Se", "Mo", "Se", "Se", "Mo", "Se", "Se", "Mo", "Se", "Se", "Mo", "Se", "Se", "Mo", "Se", "S", "W", "Se", "S", "W", "Se", "S", "W", "Se", "S", "W", "Se", "S", "W", "Se", "S", "W", "Se", "S", "W", "Se"], "cell": [[8.659358, 0.0, 0.0], [4.329678, 7.499224, 0.0], [0.0, 0.0, 23.887743]], "positions": [[8.659358, 4.999483, 7.0], [7.422306, 6.427907, 8.65918], [8.659358, 4.999483, 10.318361], [3.092628, 3.928165, 7.0], [10.514934, 5.356589, 8.65918], [3.092628, 3.928165, 10.318361], [6.185256, 2.856847, 7.0], [4.948204, 4.285271, 8.65918], [6.185256, 2.856847, 10.318361], [9.277883, 1.785529, 7.0], [8.040832, 3.213953, 8.65918], [9.277883, 1.785529, 10.318361], [3.711153, 0.714212, 7.0], [2.474102, 2.142636, 8.65918], [3.711153, 0.714212, 10.318361], [11.13346, 7.142118, 7.0], [5.56673, 1.071318, 8.65918], [11.13346, 7.142118, 10.318361], [5.56673, 6.0708, 7.0], [0.0, 0.0, 8.65918], [5.56673, 6.0708, 10.318361], [8.969357, 5.169483, 13.657361], [10.206408, 6.597907, 15.187134], [8.969357, 5.169483, 16.887743], [8.350832, 1.95553, 13.657361], [9.587883, 3.383953, 15.187134], [8.350832, 1.95553, 16.887743], [5.876729, 4.098165, 13.657361], [7.113781, 5.526589, 15.187134], [5.876729, 4.098165, 16.887743], [5.258204, 0.884212, 13.657361], [6.495255, 2.312636, 15.187134], [5.258204, 0.884212, 16.887743], [2.784102, 3.026847, 13.657361], [4.021153, 4.455271, 15.187134], [2.784102, 3.026847, 16.887743], [6.495255, 7.312118, 13.657361], [3.402628, 1.241318, 15.187134], [6.495255, 7.312118, 16.887743], [12.061985, 6.240801, 13.657361], [0.31, 0.17, 15.187134], [12.061985, 6.240801, 16.887743]]}, "relaxed": {"symbols": ["Se", "Mo", "Se", "Se", "Mo", "Se", "Se", "Mo", "Se", "Se", "Mo", "Se", "Se", "Mo", "Se", "Se", "Mo", "Se", "Se", "Mo", "Se", "S", "W", "Se", "S", "W", "Se", "S", "W", "Se", "S", "W", "Se", "S", "W", "Se", "S", "W", "Se", "S", "W", "Se"], "cell": [[8.659358, 0.0, 0.0], [4.329678, 7.499224, 0.0], [0.0, 0.0, 24.019177]], "positions": [[8.659291, 4.999448, 7.0], [7.421149, 6.42871, 8.671444], [8.657239, 4.998268, 10.335496], [3.092459, 3.92827, 7.000009], [10.515228, 5.357201, 8.670932], [3.093809, 3.930816, 10.342159], [6.185419, 2.857012, 7.000089], [4.948982, 4.28525, 8.671615], [6.185345, 2.853978, 10.344956], [9.277756, 1.78561, 7.000061], [8.04058, 3.212512, 8.670722], [9.281495, 1.785475, 10.341964], [3.711084, 0.714022, 7.000141], [2.474871, 2.143149, 8.671148], [3.711326, 0.715083, 10.346008], [11.133389, 7.141768, 7.000166], [5.566189, 1.071071, 8.671135], [11.130869, 7.144115, 10.344668], [5.566913, 6.07084, 7.000237], [-6.3e-05, -0.000414, 8.672228], [5.566209, 6.069551, 10.34584], [8.971707, 5.170986, 13.818752], [10.207064, 6.598938, 15.331427], [8.969777, 5.169599, 17.019177], [8.347051, 1.95727, 13.81457], [9.587841, 3.383412, 15.331519], [8.351129, 1.95565, 17.018808], [5.875399, 4.099332, 13.811493], [7.113335, 5.527419, 15.330489], [5.876848, 4.098264, 17.018618], [5.259967, 0.884727, 13.809485], [6.494595, 2.312908, 15.331497], [5.258741, 0.883614, 17.018487], [2.78324, 3.023508, 13.813985], [4.020965, 4.454907, 15.33015], [2.783688, 3.02724, 17.018652], [6.496458, 7.31264, 13.810517], [3.403444, 1.240473, 15.330486], [6.495203, 7.312295, 17.018496], [12.062463, 6.238426, 13.810819], [0.310058, 0.16998, 15.329635], [12.061569, 6.240646, 17.017887]]}}, "notes_on_the_results": {"warnings": ["One barrier is too near zero for this method to settle the type of alignment."]}, "run_times": ["r²SCAN+rVV10 relaxation of a free sheet in VASP, on 10×10 k-points, 2 runs (3 atoms): 293 to 328 s each on 16 vCPUs (Intel Xeon).", "r²SCAN and HSE06 bands of a free sheet in VASP, on 18×18 k-points, 2 runs (3 atoms): 258 to 591 s each on 16 vCPUs (AMD EPYC, Intel Xeon).", "r²SCAN bands of a free sheet with spin–orbit coupling in VASP, on 36×36 k-points, 2 runs (3 atoms): 449 to 524 s each on 16 vCPUs (AMD EPYC, Intel Xeon).", "r²SCAN+rVV10 search for the stack's spacing in VASP, on 3×3 k-points (42 atoms): 925 s on 16 vCPUs (AMD EPYC).", "r²SCAN+rVV10 relaxation of the stack in VASP, on 3×3 k-points (42 atoms): 976 s on 16 vCPUs (AMD EPYC).", "r²SCAN+rVV10 energy and dipole of the stack in VASP, on 3×3 k-points (42 atoms): 459 s on 16 vCPUs (AMD EPYC).", "r²SCAN+rVV10 energy and dipole of the stack's lower sheet in VASP, on 3×3 k-points (21 atoms): 448 s on 16 vCPUs (AMD EPYC).", "r²SCAN+rVV10 energy and dipole of the stack's upper sheet in VASP, on 3×3 k-points (21 atoms): 453 s on 16 vCPUs (AMD EPYC)."]}